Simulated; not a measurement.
{"series": "exchange with a surface group, as a guest atom changes (reaction: NH₃(g) + CH₃* → NH₂* + CH₄(g); crystal: GaN; face: (10-10); cover of the other sites: none; other atom's group: H; at a surface Ga atom)", "what_changes": "a guest atom", "about": "These values are gathered from the members' own records, and the series may have further members that aren't given here. A pair of members is compared in the methods that have both. The methods disagree on it if two put it in opposite orders, each by more than any stated margin, and it's otherwise too close to tell if one is within that margin. Signs are counted likewise. A percentage is null where the mean size is within the margin. Agreement between methods doesn't show that they're right.", "quantities": [{"quantity": "the barrier from the lowest earlier minimum on the surface to the saddle, in eV", "methods_and_checks": ["Plane-wave PAW DFT on slabs in the DFT code, with no zero-point terms. A learned potential proposed the structures, r²SCAN+rVV10 converged them, and any other method is a single point on those. This sort of step hasn't been checked against measurements. Where 17 of our saddles' energies from the gas were set against experiments, mostly for small molecules on silicon and metals, r²SCAN+rVV10 was off by 0.38 eV on average (70% of their mean size), and too low in 16. On the same structures the error was 0.30 eV (55%) in rev-vdW-DF2, 0.28 eV (51%) in RPBE. RPBE has no dispersion term, so can put a state that dispersion binds, as it does a large adsorbed molecule, far too high. The methods' agreement is therefore also counted without it."], "members": [{"member": "none", "note": "Only a later part of the step has a saddle."}, {"member": "with one Al atom in the nearest like top site that isn't bonded to the site", "note": "Its own record lists a doubt.", "r²SCAN+rVV10": 1.55, "HSE06-D3(BJ)": 1.63, "rev-vdW-DF2": 1.51, "RPBE": 1.52, "ωB97M-V": 1.72}, {"member": "with one In atom in the nearest like top site that isn't bonded to the site", "note": "Its own record lists a doubt. It counts from the gas bound at another site. Its saddle is very loose, or another motion's.", "r²SCAN+rVV10": 1.56, "HSE06-D3(BJ)": 1.54, "rev-vdW-DF2": 1.44, "RPBE": 1.22, "ωB97M-V": 1.47}, {"member": "with one Mg atom in the nearest like top site that isn't bonded to the site", "r²SCAN+rVV10": 1.57, "HSE06-D3(BJ)": 1.63, "rev-vdW-DF2": 1.52, "RPBE": 1.56}, {"member": "with one Sc atom in the nearest like top site that isn't bonded to the site", "note": "Its own record lists a doubt. It counts from the gas bound at another site.", "r²SCAN+rVV10": 1.61, "HSE06-D3(BJ)": 1.64, "rev-vdW-DF2": 1.54, "RPBE": 1.55, "ωB97M-V": 1.63}, {"member": "with one Si atom in the nearest like top site that isn't bonded to the site", "note": "Its own record lists a doubt. In its lowest product the fragment is on a neighbouring Si atom, and the group's own site is bare, so the reaction energy includes any difference between those sites.", "r²SCAN+rVV10": 1.07, "HSE06-D3(BJ)": 1.13, "rev-vdW-DF2": 1.05, "RPBE": 1.07}], "agreement": {"margin": 0.03, "all methods but RPBE": {"on_each_member's_sign": {"agree": 5, "disagree": 0}, "on_each_pair's_order": {"agree": 5, "disagree": 1, "too_close_to_tell": 4}}, "all methods": {"on_each_member's_sign": {"agree": 5, "disagree": 0}, "on_each_pair's_order": {"agree": 5, "disagree": 1, "too_close_to_tell": 4}}, "HSE06-D3(BJ) against r²SCAN+rVV10": {"on_each_member's_sign": {"agree": 5, "disagree": 0}, "on_each_pair's_order": {"agree": 5, "disagree": 0, "too_close_to_tell": 5}, "mean_difference": 0.042, "mean_absolute_difference_as_percent_of_the_mean_size": 3.4, "mean_absolute_difference_in_changes_between_members_as_percent_of_their_mean_size": 20.9}, "rev-vdW-DF2 against r²SCAN+rVV10": {"on_each_member's_sign": {"agree": 5, "disagree": 0}, "on_each_pair's_order": {"agree": 5, "disagree": 0, "too_close_to_tell": 5}, "mean_difference": -0.06, "mean_absolute_difference_as_percent_of_the_mean_size": 4.1, "mean_absolute_difference_in_changes_between_members_as_percent_of_their_mean_size": 20.9}, "ωB97M-V against r²SCAN+rVV10": {"on_each_member's_sign": {"agree": 3, "disagree": 0}, "on_each_pair's_order": {"agree": 1, "disagree": 1, "too_close_to_tell": 1}, "mean_difference": 0.0333, "mean_absolute_difference_as_percent_of_the_mean_size": 5.9, "mean_absolute_difference_in_changes_between_members_as_percent_of_their_mean_size": 433.3}, "RPBE against r²SCAN+rVV10": {"on_each_member's_sign": {"agree": 5, "disagree": 0}, "on_each_pair's_order": {"agree": 5, "disagree": 0, "too_close_to_tell": 5}, "mean_difference": -0.088, "mean_absolute_difference_as_percent_of_the_mean_size": 6.0, "mean_absolute_difference_in_changes_between_members_as_percent_of_their_mean_size": 66.4}}}, {"quantity": "the largest rise on the whole way from the reactants to the products, any desorption included, in eV", "methods_and_checks": ["Plane-wave PAW DFT on slabs in the DFT code, with no zero-point terms. A learned potential proposed the structures, r²SCAN+rVV10 converged them, and any other method is a single point on those. This sort of step hasn't been checked against measurements. Where 17 of our saddles' energies from the gas were set against experiments, mostly for small molecules on silicon and metals, r²SCAN+rVV10 was off by 0.38 eV on average (70% of their mean size), and too low in 16. On the same structures the error was 0.30 eV (55%) in rev-vdW-DF2, 0.28 eV (51%) in RPBE. RPBE has no dispersion term, so can put a state that dispersion binds, as it does a large adsorbed molecule, far too high. The methods' agreement is therefore also counted without it."], "members": [{"member": "none", "note": "Only a later part of the step has a saddle."}, {"member": "with one Al atom in the nearest like top site that isn't bonded to the site", "note": "Its own record lists a doubt.", "r²SCAN+rVV10": 1.55, "HSE06-D3(BJ)": 1.63, "rev-vdW-DF2": 1.51, "RPBE": 1.52, "ωB97M-V": 1.72}, {"member": "with one In atom in the nearest like top site that isn't bonded to the site", "note": "Its own record lists a doubt. It counts from the gas bound at another site. Its saddle is very loose, or another motion's.", "r²SCAN+rVV10": 1.56, "HSE06-D3(BJ)": 1.54, "rev-vdW-DF2": 1.44, "RPBE": 1.22, "ωB97M-V": 1.47}, {"member": "with one Mg atom in the nearest like top site that isn't bonded to the site", "r²SCAN+rVV10": 1.57, "HSE06-D3(BJ)": 1.63, "rev-vdW-DF2": 1.52, "RPBE": 1.56}, {"member": "with one Sc atom in the nearest like top site that isn't bonded to the site", "note": "Its own record lists a doubt. It counts from the gas bound at another site.", "r²SCAN+rVV10": 1.61, "HSE06-D3(BJ)": 1.64, "rev-vdW-DF2": 1.54, "RPBE": 1.55, "ωB97M-V": 1.63}, {"member": "with one Si atom in the nearest like top site that isn't bonded to the site", "note": "Its own record lists a doubt. In its lowest product the fragment is on a neighbouring Si atom, and the group's own site is bare, so the reaction energy includes any difference between those sites.", "r²SCAN+rVV10": 1.07, "HSE06-D3(BJ)": 1.13, "rev-vdW-DF2": 1.05, "RPBE": 1.07}], "agreement": {"margin": 0.03, "all methods but RPBE": {"on_each_member's_sign": {"agree": 5, "disagree": 0}, "on_each_pair's_order": {"agree": 5, "disagree": 1, "too_close_to_tell": 4}}, "all methods": {"on_each_member's_sign": {"agree": 5, "disagree": 0}, "on_each_pair's_order": {"agree": 5, "disagree": 1, "too_close_to_tell": 4}}, "HSE06-D3(BJ) against r²SCAN+rVV10": {"on_each_member's_sign": {"agree": 5, "disagree": 0}, "on_each_pair's_order": {"agree": 5, "disagree": 0, "too_close_to_tell": 5}, "mean_difference": 0.042, "mean_absolute_difference_as_percent_of_the_mean_size": 3.4, "mean_absolute_difference_in_changes_between_members_as_percent_of_their_mean_size": 20.9}, "rev-vdW-DF2 against r²SCAN+rVV10": {"on_each_member's_sign": {"agree": 5, "disagree": 0}, "on_each_pair's_order": {"agree": 5, "disagree": 0, "too_close_to_tell": 5}, "mean_difference": -0.06, "mean_absolute_difference_as_percent_of_the_mean_size": 4.1, "mean_absolute_difference_in_changes_between_members_as_percent_of_their_mean_size": 20.9}, "ωB97M-V against r²SCAN+rVV10": {"on_each_member's_sign": {"agree": 3, "disagree": 0}, "on_each_pair's_order": {"agree": 1, "disagree": 1, "too_close_to_tell": 1}, "mean_difference": 0.0333, "mean_absolute_difference_as_percent_of_the_mean_size": 5.9, "mean_absolute_difference_in_changes_between_members_as_percent_of_their_mean_size": 433.3}, "RPBE against r²SCAN+rVV10": {"on_each_member's_sign": {"agree": 5, "disagree": 0}, "on_each_pair's_order": {"agree": 5, "disagree": 0, "too_close_to_tell": 5}, "mean_difference": -0.088, "mean_absolute_difference_as_percent_of_the_mean_size": 6.0, "mean_absolute_difference_in_changes_between_members_as_percent_of_their_mean_size": 66.4}}}, {"quantity": "the saddle's energy from the gas, in eV", "methods_and_checks": ["Plane-wave PAW DFT on slabs in the DFT code, with no zero-point terms. A learned potential proposed the structures, r²SCAN+rVV10 converged them, and any other method is a single point on those. This sort of step hasn't been checked against measurements. Where 17 of our saddles' energies from the gas were set against experiments, mostly for small molecules on silicon and metals, r²SCAN+rVV10 was off by 0.38 eV on average (70% of their mean size), and too low in 16. On the same structures the error was 0.30 eV (55%) in rev-vdW-DF2, 0.28 eV (51%) in RPBE. RPBE has no dispersion term, so can put a state that dispersion binds, as it does a large adsorbed molecule, far too high. The methods' agreement is therefore also counted without it."], "members": [{"member": "none", "note": "Only a later part of the step has a saddle."}, {"member": "with one Al atom in the nearest like top site that isn't bonded to the site", "note": "Its own record lists a doubt.", "r²SCAN+rVV10": -0.49, "HSE06-D3(BJ)": -0.39, "rev-vdW-DF2": -0.37, "RPBE": 0.16, "ωB97M-V": -0.26}, {"member": "with one In atom in the nearest like top site that isn't bonded to the site", "note": "Its own record lists a doubt. Its saddle is very loose, or another motion's.", "r²SCAN+rVV10": -0.1, "HSE06-D3(BJ)": -0.11, "rev-vdW-DF2": -0.06, "RPBE": 0.25, "ωB97M-V": -0.16}, {"member": "with one Mg atom in the nearest like top site that isn't bonded to the site", "r²SCAN+rVV10": -0.07, "HSE06-D3(BJ)": 0.02, "rev-vdW-DF2": 0.05, "RPBE": 0.62}, {"member": "with one Sc atom in the nearest like top site that isn't bonded to the site", "note": "Its own record lists a doubt.", "r²SCAN+rVV10": 0.0, "HSE06-D3(BJ)": 0.04, "rev-vdW-DF2": 0.09, "RPBE": 0.61, "ωB97M-V": 0.05}, {"member": "with one Si atom in the nearest like top site that isn't bonded to the site", "note": "Its own record lists a doubt. In its lowest product the fragment is on a neighbouring Si atom, and the group's own site is bare, so the reaction energy includes any difference between those sites.", "r²SCAN+rVV10": -0.9, "HSE06-D3(BJ)": -0.84, "rev-vdW-DF2": -0.81, "RPBE": -0.19}], "agreement": {"margin": 0.03, "all methods but RPBE": {"on_each_member's_sign": {"agree": 3, "disagree": 1, "too_close_to_tell": 1}, "on_each_pair's_order": {"agree": 8, "disagree": 0, "too_close_to_tell": 2}}, "all methods": {"on_each_member's_sign": {"agree": 1, "disagree": 3, "too_close_to_tell": 1}, "on_each_pair's_order": {"agree": 8, "disagree": 0, "too_close_to_tell": 2}}, "HSE06-D3(BJ) against r²SCAN+rVV10": {"on_each_member's_sign": {"agree": 3, "disagree": 0, "too_close_to_tell": 2}, "on_each_pair's_order": {"agree": 8, "disagree": 0, "too_close_to_tell": 2}, "mean_difference": 0.056, "mean_absolute_difference_as_percent_of_the_mean_size": 19.2, "mean_absolute_difference_in_changes_between_members_as_percent_of_their_mean_size": 12.2}, "rev-vdW-DF2 against r²SCAN+rVV10": {"on_each_member's_sign": {"agree": 3, "disagree": 1, "too_close_to_tell": 1}, "on_each_pair's_order": {"agree": 9, "disagree": 0, "too_close_to_tell": 1}, "mean_difference": 0.092, "mean_absolute_difference_as_percent_of_the_mean_size": 29.5, "mean_absolute_difference_in_changes_between_members_as_percent_of_their_mean_size": 8.6}, "ωB97M-V against r²SCAN+rVV10": {"on_each_member's_sign": {"agree": 2, "disagree": 0, "too_close_to_tell": 1}, "on_each_pair's_order": {"agree": 3, "disagree": 0}, "mean_difference": 0.0733, "mean_absolute_difference_as_percent_of_the_mean_size": 57.6, "mean_absolute_difference_in_changes_between_members_as_percent_of_their_mean_size": 59.2}, "RPBE against r²SCAN+rVV10": {"on_each_member's_sign": {"agree": 1, "disagree": 3, "too_close_to_tell": 1}, "on_each_pair's_order": {"agree": 8, "disagree": 0, "too_close_to_tell": 2}, "mean_difference": 0.602, "mean_absolute_difference_as_percent_of_the_mean_size": 192.9, "mean_absolute_difference_in_changes_between_members_as_percent_of_their_mean_size": 36.0}}}, {"quantity": "the adsorption energy, in eV", "methods_and_checks": ["Plane-wave PAW DFT on slabs in the DFT code, with no zero-point terms. A learned potential proposed the structures, r²SCAN+rVV10 converged them, and any other method is a single point on those. This sort of step hasn't been checked against measurements. Where 17 of our saddles' energies from the gas were set against experiments, mostly for small molecules on silicon and metals, r²SCAN+rVV10 was off by 0.38 eV on average (70% of their mean size), and too low in 16. On the same structures the error was 0.30 eV (55%) in rev-vdW-DF2, 0.28 eV (51%) in RPBE. RPBE has no dispersion term, so can put a state that dispersion binds, as it does a large adsorbed molecule, far too high. The methods' agreement is therefore also counted without it."], "members": [{"member": "none", "note": "Its own record lists a doubt. Its path starts with one bond already parted, for which no saddle was located.", "r²SCAN+rVV10": -1.69, "HSE06-D3(BJ)": -1.67, "rev-vdW-DF2": -1.52, "RPBE": -0.99, "ωB97M-V": -1.66}, {"member": "with one Al atom in the nearest like top site that isn't bonded to the site", "note": "Its own record lists a doubt.", "r²SCAN+rVV10": -2.04, "HSE06-D3(BJ)": -2.02, "rev-vdW-DF2": -1.88, "RPBE": -1.36, "ωB97M-V": -1.98}, {"member": "with one In atom in the nearest like top site that isn't bonded to the site", "note": "Its own record lists a doubt.", "r²SCAN+rVV10": -1.66, "HSE06-D3(BJ)": -1.64, "rev-vdW-DF2": -1.5, "RPBE": -0.97, "ωB97M-V": -1.63}, {"member": "with one Mg atom in the nearest like top site that isn't bonded to the site", "r²SCAN+rVV10": -1.63, "HSE06-D3(BJ)": -1.62, "rev-vdW-DF2": -1.47, "RPBE": -0.95}, {"member": "with one Sc atom in the nearest like top site that isn't bonded to the site", "note": "Its own record lists a doubt.", "r²SCAN+rVV10": -1.61, "HSE06-D3(BJ)": -1.6, "rev-vdW-DF2": -1.46, "RPBE": -0.95, "ωB97M-V": -1.57}, {"member": "with one Si atom in the nearest like top site that isn't bonded to the site", "note": "Its own record lists a doubt. In its lowest product the fragment is on a neighbouring Si atom, and the group's own site is bare, so the reaction energy includes any difference between those sites.", "r²SCAN+rVV10": -1.96, "HSE06-D3(BJ)": -1.96, "rev-vdW-DF2": -1.86, "RPBE": -1.26}], "agreement": {"margin": 0.03, "all methods but RPBE": {"on_each_member's_sign": {"agree": 6, "disagree": 0}, "on_each_pair's_order": {"agree": 11, "disagree": 0, "too_close_to_tell": 4}}, "all methods": {"on_each_member's_sign": {"agree": 6, "disagree": 0}, "on_each_pair's_order": {"agree": 10, "disagree": 0, "too_close_to_tell": 5}}, "HSE06-D3(BJ) against r²SCAN+rVV10": {"on_each_member's_sign": {"agree": 6, "disagree": 0}, "on_each_pair's_order": {"agree": 12, "disagree": 0, "too_close_to_tell": 3}, "mean_difference": 0.0133, "mean_absolute_difference_as_percent_of_the_mean_size": 0.8, "mean_absolute_difference_in_changes_between_members_as_percent_of_their_mean_size": 4.4}, "rev-vdW-DF2 against r²SCAN+rVV10": {"on_each_member's_sign": {"agree": 6, "disagree": 0}, "on_each_pair's_order": {"agree": 11, "disagree": 0, "too_close_to_tell": 4}, "mean_difference": 0.15, "mean_absolute_difference_as_percent_of_the_mean_size": 8.5, "mean_absolute_difference_in_changes_between_members_as_percent_of_their_mean_size": 12.0}, "ωB97M-V against r²SCAN+rVV10": {"on_each_member's_sign": {"agree": 4, "disagree": 0}, "on_each_pair's_order": {"agree": 5, "disagree": 0, "too_close_to_tell": 1}, "mean_difference": 0.04, "mean_absolute_difference_as_percent_of_the_mean_size": 2.3, "mean_absolute_difference_in_changes_between_members_as_percent_of_their_mean_size": 7.6}, "RPBE against r²SCAN+rVV10": {"on_each_member's_sign": {"agree": 6, "disagree": 0}, "on_each_pair's_order": {"agree": 11, "disagree": 0, "too_close_to_tell": 4}, "mean_difference": 0.685, "mean_absolute_difference_as_percent_of_the_mean_size": 38.8, "mean_absolute_difference_in_changes_between_members_as_percent_of_their_mean_size": 8.5}}}, {"quantity": "the reaction energy, in eV", "methods_and_checks": ["Plane-wave PAW DFT on slabs in the DFT code, with no zero-point terms. A learned potential proposed the structures, r²SCAN+rVV10 converged them, and any other method is a single point on those. This sort of step hasn't been checked against measurements. Where 17 of our saddles' energies from the gas were set against experiments, mostly for small molecules on silicon and metals, r²SCAN+rVV10 was off by 0.38 eV on average (70% of their mean size), and too low in 16. On the same structures the error was 0.30 eV (55%) in rev-vdW-DF2, 0.28 eV (51%) in RPBE. RPBE has no dispersion term, so can put a state that dispersion binds, as it does a large adsorbed molecule, far too high. The methods' agreement is therefore also counted without it."], "members": [{"member": "none", "note": "Its own record lists a doubt.", "r²SCAN+rVV10": -0.53, "HSE06-D3(BJ)": -0.42, "rev-vdW-DF2": -0.53, "RPBE": -0.47, "ωB97M-V": -0.46}, {"member": "with one Al atom in the nearest like top site that isn't bonded to the site", "note": "Its own record lists a doubt.", "r²SCAN+rVV10": -0.82, "HSE06-D3(BJ)": -0.69, "rev-vdW-DF2": -0.82, "RPBE": -0.76, "ωB97M-V": -0.72}, {"member": "with one In atom in the nearest like top site that isn't bonded to the site", "note": "Its own record lists a doubt.", "r²SCAN+rVV10": -0.97, "HSE06-D3(BJ)": -0.86, "rev-vdW-DF2": -0.91, "RPBE": -0.87, "ωB97M-V": -0.94}, {"member": "with one Mg atom in the nearest like top site that isn't bonded to the site", "r²SCAN+rVV10": -0.91, "HSE06-D3(BJ)": -0.79, "rev-vdW-DF2": -0.9, "RPBE": -0.89}, {"member": "with one Sc atom in the nearest like top site that isn't bonded to the site", "note": "Its own record lists a doubt.", "r²SCAN+rVV10": -1.15, "HSE06-D3(BJ)": -1.09, "rev-vdW-DF2": -1.1, "RPBE": -1.05, "ωB97M-V": -1.16}, {"member": "with one Si atom in the nearest like top site that isn't bonded to the site", "note": "Its own record says why its value may be off, so it's left out here."}], "agreement": {"margin": 0.03, "all methods but RPBE": {"on_each_member's_sign": {"agree": 5, "disagree": 0}, "on_each_pair's_order": {"agree": 9, "disagree": 0, "too_close_to_tell": 1}}, "all methods": {"on_each_member's_sign": {"agree": 5, "disagree": 0}, "on_each_pair's_order": {"agree": 9, "disagree": 0, "too_close_to_tell": 1}}, "HSE06-D3(BJ) against r²SCAN+rVV10": {"on_each_member's_sign": {"agree": 5, "disagree": 0}, "on_each_pair's_order": {"agree": 10, "disagree": 0}, "mean_difference": 0.106, "mean_absolute_difference_as_percent_of_the_mean_size": 12.1, "mean_absolute_difference_in_changes_between_members_as_percent_of_their_mean_size": 10.8}, "rev-vdW-DF2 against r²SCAN+rVV10": {"on_each_member's_sign": {"agree": 5, "disagree": 0}, "on_each_pair's_order": {"agree": 9, "disagree": 0, "too_close_to_tell": 1}, "mean_difference": 0.024, "mean_absolute_difference_as_percent_of_the_mean_size": 2.7, "mean_absolute_difference_in_changes_between_members_as_percent_of_their_mean_size": 12.2}, "ωB97M-V against r²SCAN+rVV10": {"on_each_member's_sign": {"agree": 4, "disagree": 0}, "on_each_pair's_order": {"agree": 6, "disagree": 0}, "mean_difference": 0.0475, "mean_absolute_difference_as_percent_of_the_mean_size": 6.1, "mean_absolute_difference_in_changes_between_members_as_percent_of_their_mean_size": 18.4}, "RPBE against r²SCAN+rVV10": {"on_each_member's_sign": {"agree": 5, "disagree": 0}, "on_each_pair's_order": {"agree": 9, "disagree": 0, "too_close_to_tell": 1}, "mean_difference": 0.068, "mean_absolute_difference_as_percent_of_the_mean_size": 7.8, "mean_absolute_difference_in_changes_between_members_as_percent_of_their_mean_size": 14.4}}}]}